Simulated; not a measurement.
{"film": "RuAl", "face": "RuAl(100)", "precursor": "Ru(Me-amd)2(CO)2", "co_reactants": ["Al(C2H5)3"], "abbreviations": {"HMe-amd": "N,N'-dimethylacetamidine, C4H10N2", "Me-amd": "N,N'-dimethylacetamidinate, C4H9N2"}, "about": "A calculated cycle of thermal atomic layer deposition (ALD), in growth on one face of the film itself, so it says nothing of nucleation on another material. Its values are calculated, and use a measurement only where they say so. The precursor and the process may never have been tried, and volatility wasn't calculated. * marks an adsorbed species, (g) a gas and (s) a solid. Formulas show which atoms are joined, and no multiple bonds.", "caveat": "In rev-vdW-DF2's tests of this slab with Cl, CO and an adatom, a finer k-mesh than the energies' moved an energy of adsorption by up to 0.02 eV (0.9%), a wider cell (where the site was the same) by 0.02 eV (0.9%), and more held layers by 0.02 eV (1.2%), where the percentages are of those energies' mean size.", "series": ["Thermal ALD on RuAl(100) with Al(C2H5)3, in which the metal's precursor changes", "Thermal ALD on RuAl(100) from Ru(Me-amd)2(CO)2, in which the co-reactant changes", "Thermal ALD from Ru(Me-amd)2(CO)2 and Al(C2H5)3, in which the film or its face changes"], "conditions": "Ru(Me-amd)2(CO)2 at 10 Pa for 2 s, then Al(C2H5)3 at 100 Pa for 10 s, each followed by 5 s in vacuum. Single Al(C2H5)3 units are in equilibrium with larger molecules, which are taken to land as such units with no barrier.", "method": {"slab": "The slab was cut from the crystal at rev-vdW-DF2's lattice (a = 2.993 Å), and is 8.8 Å thick, with its lowest 57% of atoms held and Al outermost. In rev-vdW-DF2 it had the lowest surface energy of 8 endings of 5 low-index faces that aren't polar, each in its smallest cell, at chemical potentials midway between those of the film's equilibria with its two neighbouring solids.", "dft": "Plane-wave PAW DFT in our DFT code. Each adsorbed fragment and each step was calculated alone on a slab about 11 to 14 Å wide. Learned potentials proposed poses and paths, and rev-vdW-DF2 gave the structures and the adsorbates' harmonic vibrations. r²SCAN+rVV10, optB88-vdW and RPBE are single points on those. optB88-vdW is close kin to rev-vdW-DF2, so their agreement shows little. RPBE has no dispersion, and can leave a molecule unbound on those structures, which acts as a false barrier to its landing, so its kinetics means little for bulky precursors.", "network": "The steps were listed by rule: the loss of each ligand, the scissions of small fragments, chosen transfers of H and of ligands, and the ways to volatile products. A step outside that list may be faster. A metal complex or silane that any of our cycles doses is taken only in the pose in which it lands, even where a step makes it on the face. Some have a form that is lower by 0.2 to about 2 eV, so such a step can be far too slow. A larger ligand breaks down only by the one or two routes that a rough search with the learned potential PET-MAD found easiest, and takes H in one order. That choice matters: for one Ru precursor, adding other cycles' carbon fragments cut the growth 7 to 600 times, and the precursor's own deposition thousands of times. The co-reactant by itself runs on all this cycle's steps, which depend on the precursor's ligands, so its own deposit, and whether growth counts as self-limited, can differ greatly between cycles on one face.", "rates": "Harmonic transition-state theory, on the adsorbates' own modes less a saddle's lowest, with those under 50 cm⁻¹ raised to that, and ideal gases with their full entropy. There's no tunnelling, and equivalent paths count once. Diffusion and a molecule's landing in its adsorbed state are assumed to have no barrier. An atom joins or leaves a solid, with no barrier, as a bare adatom. On a flat face a lone one usually lies well above the solid, so the last ligand may leave more easily at a real step or island. A metal atom can also do so with one of the face's O, as at a kink, and in a further run with one halogen. Either can give etching, which may or may not be real. Where DFT's layers of a compound film's own elements, or of Al or Zn, gather into islands, atoms also pass straight between those and the solids, which can speed etching as well as growth, though a step's values are a lone adatom's. Other atoms first have to leave theirs.", "simulation": "Our own mean-field rate equations, with 15 sites a nm² and nothing fitted to measurements, ran from the clean face for up to 100 cycles. Residues can go on building up for thousands, so even a growth that isn't marked as still changing may later fall, or stop. By-products never return, one with a metal, Si or B but no C or H leaves no faster than its vapour pressure in that functional allows (where it isn't also a reactant, and the calculated solids and 100 Pa of O2 can make it up; RPBE's is often many powers of ten above the others', and can give false etching), and the face keeps its structure. In a cycle, residues stay on top and block the face, and a solid that their chemical potentials favour is only noted. The precursor was also run by itself, on the steps that all its cycles on this face share, and once more with its metal's carbides, nitrides, oxides and phosphides free to grow and one atomic layer of the film within reach. Any carbon of its own can also become graphite, with no barrier, in a third such run, and in no other. In those three its own O, and its N except on a nitride, are crowded as its other fragments are. No other solid has a surface of its own, so the model can miss the growth of an oxide that ends a real window. The cycles ended sooner only where they repeated exactly, or were very slow to integrate. Any others are marked as still changing if their deposit varied by over 5% plus 0.005 atoms a nm² in the last 30, unless they swing. A swing's mean can depend on the time steps. The metal and each calculated compound of the film's two elements can grow, with no barrier to nucleation or to mixing, though a bare metal atom reaches a compound only through its pure solid, and one atomic layer of the earlier film can react in each cycle, or in the whole of a reactant's run by itself. Many windows rest on that depth. Bare foreign adatoms that are under 1e-20 a site name no solid, unless the face also holds islands of them, or bare carbon chains.", "crowding": "A fragment's binding weakens as in DFT's layers of it, or of one with the same two or more atoms other than H, and steeply beyond the densest, which a small cell can make too sharp for a large ligand. Any other, and NH3, is raised by the layer's spreading pressure times its van der Waals footprint, and if it's volatile by at most its binding. Any attraction in DFT's layers is left out, unless single atoms gather into islands. A gas with a calculated vapour pressure counts as volatile above 1e-4 Pa, a sharp switch that can itself start or stop the growth. Only this cycle's own layers lend their curves, so another cycle on this face may crowd the same fragment differently. A molecule that may lie on top of the layer takes almost no room, so one that evaporates slowly can pile up past a layer. A metal complex's saddle is raised as its reactants are, and any other by the mean of its two sides. There are no hydrogen bonds between unlike species, so NH3 and H2O are hindered too much. In 5678 of our rev-vdW-DF2 calculations of a fragment or a saddle in a layer of another, made after this rule was chosen, the mean rise was 0.52 eV, and 0.80 eV by this rule, whose mean error was 0.50 eV (77% of the rises' mean size). 40% of those layers were of O, CO, Cl or F, and 75% on pure metals. A full layer can jam, since a step's products need their whole size in it, which can give a false lack of growth. Growth can be very sensitive to those sizes: making one residue 7% smaller cut one cycle's a hundredfold, and giving fragments that differ only in H their own sizes, in place of one, moved some onsets by over 200 K, in several functionals alike. The model also assumes that H crowds only H, that bare metal atoms crowd only each other, that a co-reactant's own O, N, halogen, Si, B, Al or Zn species crowd only each other (but for O beside a halide or oxide precursor), and that all the rest crowd each other. In DFT's layers those groups do crowd each other. The assumption stands in for a real layer's defects and for reactions on top of it, so the groups' amounts can add up to more than a real face holds. One further run has a single group. Where a layer was calculated in two cells, and its lone fragment binds more strongly in the wider one than in the narrower, that gain is left out, as is any smaller repulsion."}, "checks_against_measurements": ["This model missed our pass mark against published processes (70% of each outcome right, and temperatures within 50 K, better than guessing their median and 75% in order). So did an earlier version, whose cases guided its changes. It ran at its own doses, on flat faces, and is fitted to no case, but wasn't built blind to any. Growth counted, self-limited or not, at any temperature that the paper tried, unless one foreign solid stayed favoured. The figures are rev-vdW-DF2's. Its new cases are too few for a pass. Of 6 processes that grew the metal, it grew it in 3, but all of those are just old cases with one more dose. In 6 that grew an oxide or a nitride, it grew no metal, but nothing else either. For 7 precursors, its temperatures of decomposition were a mean 219 K from the published ones (42% of the absolute temperature; +162 K with its sign), or 120 K (23%; +40 K) if their carbon can become graphite, against 85 K for guessing their median. Many of the published ones are only upper bounds, and one is disputed. On the old cases, which are no test of the changes, it grew the metal in 19 of the 24 that did (RPBE in 4, and rev-vdW-DF2 in 2 if every adsorbate crowds every other), and wrongly in 3 of the 11 that didn't. It was off by 78 K (16%; +58 K) in 18 lowest reported temperatures of growth, against 47 K for guessing, and by 267 K (50%; +255 K) in 8 of decomposition, or 126 K (24%; +37 K) with graphite, against 86 K. Temperatures outside 50 to 650 °C count as those ends, and without graphite 9 of the 15 precursors didn't decompose below 650 °C. Most of the processes that grew the metal burn the ligands of Ru, Rh or Ir, and none confirms the model's growth from a chloride, or of a silicide or an aluminide.", "Against the tabulated enthalpies of 26 whole reactions of 12 precursors (halides, carbonyls and RuO₄), for each molecule of precursor, the mean absolute error was 1.57 eV (47% of the mean size) in rev-vdW-DF2, 1.59 (47%) in r²SCAN+rVV10, 1.94 (57%) in optB88-vdW and 1.76 (52%) in RPBE. Every one was too far uphill in every method, so the methods' spread doesn't show this error. VASP repeated three of them in all but RPBE, and was a further 0.05 to 0.36 eV uphill (2% to 13% of the error). In rev-vdW-DF2, 93 differences between them of over 0.3 eV (5.1 on average) were 15% off, and 95% had the right sign. So rev-vdW-DF2 missed our pass mark (0.5 eV and 15%). For 3 that burn two precursors' ligands, the mean absolute error was 5.53 eV (8.9% of the mean size) in rev-vdW-DF2, 4.46 (7.1%) in r²SCAN+rVV10, 5.67 (9.1%) in optB88-vdW and 4.88 (7.8%) in RPBE. So rev-vdW-DF2 missed our pass mark (the same).", "Against 15 barriers of small molecules on Ru, Rh, Ir and NiAl, derived from measurements (three are those of functionals that match molecular beams, one of them RPBE), the mean absolute error was 0.41 eV (46% of the mean size) in rev-vdW-DF2, 0.50 (55%) in r²SCAN+rVV10, 0.35 (39%) in optB88-vdW and 0.16 (18%) in RPBE. On average rev-vdW-DF2 put the 7 from the gas 0.56 eV (77%) too low, the 5 splittings on the surface 0.29 eV (31%) too low and the 3 recombinations 0.28 eV (22%) too high. In rev-vdW-DF2, 29 differences between them of over 0.2 eV (0.87 on average) were 58% off, and 86% had the right sign. So rev-vdW-DF2 missed our pass mark (0.2 eV and 25%, with differences under 50% off and 85% right in sign). RPBE met it. Trends between faces are barely tested. No measured case had a halogen, a precursor or a large ligand, or was on Mo or a silicide.", "Against 9 binding energies of H, O and small molecules on Ru, Rh and Ir, derived from measurements, the mean absolute error was 0.33 eV (29% of the mean size) in rev-vdW-DF2, 0.49 (43%) in r²SCAN+rVV10, 0.33 (29%) in optB88-vdW and 0.29 (25%) in RPBE. In rev-vdW-DF2, all of them were too strong. RPBE's error is mostly that of NH₃ and two alkanes, which it binds too weakly or not at all. In rev-vdW-DF2, 7 differences between them of over 0.2 eV (0.61 on average) were 25% off, and 100% had the right sign. So rev-vdW-DF2 missed our pass mark (0.2 eV and 25%, with differences under 50% off and 85% right in sign). Trends between faces are barely tested. No measured case had a halogen, a precursor or a large ligand, or was on Mo or a compound."], "this_network": {"fragments": 84, "steps": {"with a saddle": 133, "with no saddle on their lowest proposed path": 2, "with an estimated top": 1, "left out for want of a value": 1}, "layers": 20, "left_out": ["Ru(Me-amd)2(CO)2* + H* → Ru(Me-amd)(CO)2* + HMe-amd*"]}, "how_steps_are_given": "Each functional's list is the reaction energy and the barrier (electronic, in eV), and log10 of the rate constant per second at 200, 300 and 400 °C. All are for the bare face, and count from reactants that lie apart, so crowding changes them. A rate is the constant times each reactant's coverage, and a landing's is for one site at its dose's pressure. The bonds and the prefactor are rev-vdW-DF2's, and the prefactor goes with the electronic barrier at 300 °C. The lists of fastest steps rank only scissions, chosen transfers and desorption, and not additions or most other reverse steps, which may be faster.", "cycle": {"simulation": "rev-vdW-DF2's at 375 °C", "outcome": "unlimited growth, off the film's composition, with solid C favoured; the co-reactant by itself, from the clean face, goes on depositing its own metal", "its last cycle's balance for each Ru atom, to two figures, without traces but with side reactions, which an endless supply of gas can make huge": "Ru(Me-amd)2(CO)2(g) + 72000 Al(C2H5)3(g) → 0.1 Ru4Al13(s) + 0.58 RuAl6(s) + 72000 Al(s) + 1.8 CH3CHNCH3(g) + 0.1 CH2CNH(g) + 210000 C2H4(g) + 1500 C2H6(g) + 0.65 CH2NH(g) + 0.61 C2H2(g) + 0.28 HCN(g) + 2 CO(g) + 110000 H2(g) + 1.1 NH3(g)", "route": "One closed route along that cycle's net flows, for one unit of RuAl6. Others run beside it, so its net reaction needn't be the balance.", "net": {"reaction": "Ru(Me-amd)2(CO)2(g) + 6 Al(C2H5)3(g) → RuAl6(s) + 2 CH3CHNCH3(g) + 13 C2H4(g) + 6 C2H6(g) + 2 CO(g) + 2 NH3(g)", "electronic energy, and free energy at 200, 300 and 400 °C with each gas at 1 bar, in eV": {"rev-vdW-DF2": [5.5, -6.72, -9.07, -11.36], "r²SCAN+rVV10": [6.2, -6.02, -8.37, -10.66], "optB88-vdW": [6.26, -5.96, -8.31, -10.6], "RPBE": [2.3, -9.92, -12.26, -14.56]}, "agreement": "The functionals agree on the sign at 300 °C, where they differ by up to 3.95 eV, or 42% of its mean size.", "by_other_methods": {"about": "Enthalpy at 298 K, partly from measurement. The gases and the solid's free atoms are in each method, in Gaussians, with rev-vdW-DF2's vibrations. The atoms condense by their elements' measured enthalpies of sublimation (CRC Handbook, 2000), and a compound forms from its elements in rev-vdW-DF2. It has no spin–orbit coupling, whose lowering of a heavy atom would put deposition further downhill. No rate or simulation uses it. Against the tabulated enthalpies of 12 reductions of gaseous halides and oxides by H₂, the mean absolute error was 0.46 eV (20% of the mean size) in ωB97M-V, 0.55 (23%) in ωB97M(2) and 0.35 (15%) in CCSD(T). So ωB97M-V missed our pass mark (0.5 eV and 15%). On the 26 reactions by which the slabs' methods were checked, the mean absolute error was 0.72 eV (21% of the mean size) in ωB97M-V, 0.85 (25%) in ωB97M(2) and 0.32 (9.4%) in CCSD(T). On the 3 that burn ligands, the mean absolute error was 1.68 eV (2.7% of the mean size) in ωB97M-V, 1.68 (2.7%) in ωB97M(2) and 0.32 (2.1%) in CCSD(T) (on the 1 that gave a value). No scored case had Rh or Ir.", "enthalpy_at_25_°C_eV": {"CCSD(T)": 3.56, "ωB97M-V": 4.36, "ωB97M(2)": 4.9}}}, "doses": [{"dose": "Ru(Me-amd)2(CO)2", "sum": "Ru(Me-amd)2(CO)2(g) → Ru(CO)* + 2 CH3CHNCH3(g) + C2H4(g) + CO(g) + 2 N*", "steps": [{"step": "Ru(Me-amd)2(CO)2(g) → Ru(Me-amd)2(CO)2*", "rev-vdW-DF2": [-2.19, 0.0, 3.6, 3.6, 3.6], "r²SCAN+rVV10": [-2.23, 0.0, 3.6, 3.6, 3.6], "optB88-vdW": [-2.43, 0.0, 3.6, 3.6, 3.6], "RPBE": [-0.07, 0.0, -4.8, -4.8, -4.8]}, {"step": "Ru(Me-amd)2(CO)2* → Ru(Me-amd)2(CO)* + CO*", "note": "Its top is the highest of several saddles.", "rev-vdW-DF2": [-2.17, 0.93, 3.4, 5.1, 6.4], "r²SCAN+rVV10": [-2.27, 0.84, 4.5, 6.0, 7.1], "optB88-vdW": [-2.14, 0.99, 2.8, 4.6, 5.9], "RPBE": [-1.94, 1.03, 2.4, 4.3, 5.7], "bonds_at_the_saddle": "Ru–C 2.81 Å", "log10_prefactor": 13.3}, {"step": "Ru(Me-amd)2(CO)* → Ru(Me-amd)(CO)* + Me-amd*", "rev-vdW-DF2": [-0.76, 0.39, 9.6, 10.3, 10.8], "r²SCAN+rVV10": [-0.59, 0.56, 7.8, 8.8, 9.5], "optB88-vdW": [-0.8, 0.35, 10.1, 10.7, 11.1], "RPBE": [-1.14, 0.26, 11.0, 11.5, 11.8], "bonds_at_the_saddle": "Ru–N 2.96 Å", "log10_prefactor": 13.7}, {"step": "Ru(Me-amd)(CO)* → Ru(CO)* + Me-amd*", "rev-vdW-DF2": [0.06, 0.8, 4.7, 6.2, 7.3], "r²SCAN+rVV10": [0.27, 0.83, 4.4, 6.0, 7.1], "optB88-vdW": [0.0, 0.72, 5.6, 7.0, 7.9], "RPBE": [-0.52, 0.55, 7.3, 8.4, 9.2], "bonds_at_the_saddle": "Ru–N 3.81 Å", "log10_prefactor": 13.3}, {"step": "Me-amd* → CH3CNCH3* + CH3N*", "times": "2", "rev-vdW-DF2": [0.78, 1.19, 0.7, 2.8, 4.2], "r²SCAN+rVV10": [0.95, 1.43, -1.8, 0.7, 2.4], "optB88-vdW": [0.7, 1.1, 1.7, 3.6, 4.9], "RPBE": [0.81, 1.4, -1.6, 0.9, 2.6], "bonds_at_the_saddle": "N–C 2.00 Å", "log10_prefactor": 13.2}, {"step": "CH3N* → CH2N* + H*", "times": "2", "rev-vdW-DF2": [0.3, 0.55, 8.1, 8.9, 9.5], "r²SCAN+rVV10": [0.51, 0.72, 6.4, 7.5, 8.3], "optB88-vdW": [0.21, 0.51, 8.6, 9.3, 9.8], "RPBE": [0.07, 0.45, 9.1, 9.8, 10.2], "bonds_at_the_saddle": "C–H 1.69 Å", "log10_prefactor": 13.8}, {"step": "CH2N* → CH2* + N*", "times": "2", "rev-vdW-DF2": [0.17, 1.71, -4.6, -1.6, 0.6], "r²SCAN+rVV10": [0.3, 1.86, -6.2, -2.9, -0.6], "optB88-vdW": [0.1, 1.69, -4.4, -1.4, 0.7], "RPBE": [0.27, 1.91, -6.7, -3.3, -0.9], "bonds_at_the_saddle": "C–N 2.26 Å", "log10_prefactor": 13.5}, {"step": "CO* → CO(g)", "rev-vdW-DF2": [0.86, 0.86, 6.8, 8.2, 9.2], "r²SCAN+rVV10": [0.86, 0.86, 6.7, 8.2, 9.1], "optB88-vdW": [0.88, 0.88, 6.6, 8.0, 9.0], "RPBE": [0.59, 0.59, 9.6, 10.5, 11.1], "log10_prefactor": 15.7}, {"step": "CH2* → CH* + H*", "times": "2", "rev-vdW-DF2": [0.54, 1.45, -1.0, 1.5, 3.2], "r²SCAN+rVV10": [0.58, 1.44, -0.9, 1.5, 3.3], "optB88-vdW": [0.58, 1.54, -2.0, 0.7, 2.5], "RPBE": [0.6, 1.62, -2.8, 0.0, 2.0], "bonds_at_the_saddle": "C–H 1.90 Å", "log10_prefactor": 14.2}, {"step": "CH3CNCH3* + H* → CH3CHNCH3*", "times": "2", "rev-vdW-DF2": [0.0, 0.44, 7.7, 8.5, 9.0], "r²SCAN+rVV10": [-0.06, 0.42, 7.9, 8.6, 9.2], "optB88-vdW": [0.06, 0.49, 7.1, 8.0, 8.6], "RPBE": [0.21, 0.56, 6.4, 7.4, 8.1], "bonds_at_the_saddle": "C–H 1.59 Å", "log10_prefactor": 12.3}, {"step": "CH3CHNCH3* → CH3CHNCH3(g)", "times": "2", "rev-vdW-DF2": [1.43, 1.43, 3.4, 5.9, 7.7], "r²SCAN+rVV10": [4.4, 6.8, 8.4], "optB88-vdW": [1.54, 1.54, 2.2, 5.0, 6.9], "RPBE": [0.52, 0.52, 13.0, 13.1, 13.1], "log10_prefactor": 18.5}, {"step": "2 CH* → C2H2*", "rev-vdW-DF2": [-0.87, 0.91, 2.8, 4.5, 5.7], "r²SCAN+rVV10": [-0.76, 0.92, 2.6, 4.4, 5.6], "optB88-vdW": [-1.01, 0.93, 2.5, 4.3, 5.5], "RPBE": [-1.04, 1.05, 1.2, 3.2, 4.6], "bonds_at_the_saddle": "C–C 2.32 Å", "log10_prefactor": 12.5}, {"step": "C2H2* + H* → CH2CH*", "rev-vdW-DF2": [-0.38, 0.7, 5.5, 6.7, 7.6], "r²SCAN+rVV10": [-0.63, 0.63, 6.2, 7.3, 8.1], "optB88-vdW": [-0.29, 0.77, 4.7, 6.1, 7.1], "RPBE": [-0.41, 0.85, 3.9, 5.4, 6.5], "bonds_at_the_saddle": "C–H 1.85 Å", "log10_prefactor": 12.9}, {"step": "CH2CH* + H* → C2H4*", "rev-vdW-DF2": [-0.57, 0.58, 5.7, 6.6, 7.4], "r²SCAN+rVV10": [-0.63, 0.4, 7.6, 8.2, 8.7], "optB88-vdW": [-0.5, 0.75, 3.9, 5.2, 6.1], "RPBE": [-0.48, 0.84, 2.9, 4.4, 5.4], "bonds_at_the_saddle": "C–H 1.49 Å", "log10_prefactor": 11.8}, {"step": "C2H4* → C2H4(g)", "rev-vdW-DF2": [0.94, 0.94, 6.8, 8.5, 9.7], "r²SCAN+rVV10": [0.81, 0.81, 8.2, 9.6, 10.6], "optB88-vdW": [1.02, 1.02, 6.0, 7.8, 9.1], "RPBE": [0.5, 0.5, 11.5, 12.4, 12.9], "log10_prefactor": 16.8}]}, {"dose": "Al(C2H5)3", "sum": "6 Al(C2H5)3(g) + Ru(CO)* + 2 N* → RuAl6(s) + 12 C2H4(g) + 6 C2H6(g) + CO(g) + 2 NH3(g)", "steps": [{"step": "Al(C2H5)3(g) → Al(C2H5)3*", "times": "6", "rev-vdW-DF2": [-1.69, 0.0, 4.9, 4.8, 4.8], "r²SCAN+rVV10": [-1.89, 0.0, 4.9, 4.8, 4.8], "optB88-vdW": [-1.69, 0.0, 4.9, 4.8, 4.8], "RPBE": [-0.3, 0.0, 1.1, 0.7, 0.5]}, {"step": "Al(C2H5)3* → Al(C2H5)2* + C2H5*", "times": "6", "rev-vdW-DF2": [0.29, 0.79, 5.4, 6.8, 7.8], "r²SCAN+rVV10": [0.48, 0.95, 3.7, 5.4, 6.6], "optB88-vdW": [0.25, 0.74, 5.9, 7.2, 8.2], "RPBE": [0.01, 0.7, 6.3, 7.6, 8.5], "bonds_at_the_saddle": "Al–C 3.75 Å", "log10_prefactor": 13.7}, {"step": "Al(C2H5)2* → Al(C2H5)* + C2H5*", "times": "6", "rev-vdW-DF2": [0.24, 0.5, 7.5, 8.4, 9.0], "r²SCAN+rVV10": [0.53, 0.82, 4.1, 5.6, 6.6], "optB88-vdW": [0.23, 0.45, 8.0, 8.8, 9.4], "RPBE": [0.19, 0.63, 6.2, 7.3, 8.1], "bonds_at_the_saddle": "Al–C 3.59 Å", "log10_prefactor": 12.8}, {"step": "Al(C2H5)* → Al* + C2H5*", "times": "6", "rev-vdW-DF2": [-0.23, 0.14, 10.9, 11.1, 11.3], "r²SCAN+rVV10": [-0.06, 0.36, 8.5, 9.2, 9.6], "optB88-vdW": [-0.3, 0.06, 11.7, 11.8, 11.9], "RPBE": [-0.33, 0.2, 10.3, 10.6, 10.9], "bonds_at_the_saddle": "Al–C 3.08 Å", "log10_prefactor": 12.3}, {"step": "C2H5* → C2H4* + H*", "times": "12", "rev-vdW-DF2": [0.47, 1.22, 1.1, 3.2, 4.7], "r²SCAN+rVV10": [0.74, 0.0, 2.3, 3.9], "optB88-vdW": [0.39, 1.21, 1.3, 3.4, 4.9], "RPBE": [0.5, 1.26, 0.7, 2.9, 4.4], "bonds_at_the_saddle": "C–H 2.02 Å", "log10_prefactor": 14.0}, {"step": "C2H5* + H* → C2H6*", "times": "6", "rev-vdW-DF2": [-0.05, 1.35, -1.5, 1.0, 2.8], "r²SCAN+rVV10": [-0.27, 1.17, 0.5, 2.7, 4.2], "optB88-vdW": [0.04, 1.53, -3.3, -0.5, 1.5], "RPBE": [-0.2, 1.51, -3.1, -0.3, 1.6], "bonds_at_the_saddle": "C–H 1.53 Å", "log10_prefactor": 12.9}, {"step": "C2H4* → C2H4(g)", "times": "12", "values": "as above"}, {"step": "C2H6* → C2H6(g)", "times": "6", "rev-vdW-DF2": [0.2, 0.2, 11.9, 12.1, 12.2], "r²SCAN+rVV10": [0.21, 0.21, 11.8, 12.0, 12.1], "optB88-vdW": [0.25, 0.25, 11.4, 11.7, 11.8], "RPBE": [-0.08, 0.0, 13.0, 13.1, 13.1], "log10_prefactor": 13.9}, {"step": "Ru(CO)* → Ru* + CO*", "rev-vdW-DF2": [1.42, 1.91, -8.1, -4.6, -2.2], "r²SCAN+rVV10": [1.49, 1.99, -9.0, -5.4, -2.8], "optB88-vdW": [1.35, 1.91, -8.1, -4.6, -2.2], "RPBE": [1.37, 2.17, -10.9, -7.0, -4.2], "bonds_at_the_saddle": "Ru–C 3.42 Å", "log10_prefactor": 12.2}, {"step": "CO* → CO(g)", "values": "as above"}, {"step": "Ru* → Ru(s)", "reaction_energy_eV": {"rev-vdW-DF2": -1.54, "r²SCAN+rVV10": -1.83, "optB88-vdW": -1.37, "RPBE": -1.11}}, {"step": "4/13 Ru(s) + Al* → 1/13 Ru4Al13(s)", "times": "13/4", "reaction_energy_eV": {"rev-vdW-DF2": -1.43, "r²SCAN+rVV10": -1.78, "optB88-vdW": -1.38, "RPBE": -1.39}}, {"step": "1/11 Ru4Al13(s) + Al* → 4/11 RuAl6(s)", "times": "11/4", "reaction_energy_eV": {"rev-vdW-DF2": -0.8, "r²SCAN+rVV10": -1.06, "optB88-vdW": -0.71, "RPBE": -0.76}}, {"step": "NH3* → NH3(g)", "times": "2", "rev-vdW-DF2": [0.91, 0.91, 6.5, 7.9, 9.0], "r²SCAN+rVV10": [1.0, 1.0, 5.5, 7.2, 8.3], "optB88-vdW": [0.92, 0.92, 6.4, 7.9, 8.9], "RPBE": [0.57, 0.57, 10.2, 11.0, 11.5], "log10_prefactor": 16.0}, {"step": "NH* + H* → NH2*", "times": "2", "rev-vdW-DF2": [-0.66, 0.84, 4.6, 6.1, 7.2], "r²SCAN+rVV10": [-0.81, 0.77, 5.4, 6.7, 7.7], "optB88-vdW": [-0.58, 0.96, 3.4, 5.1, 6.3], "RPBE": [-0.77, 0.81, 4.9, 6.3, 7.4], "bonds_at_the_saddle": "N–H 1.50 Å", "log10_prefactor": 13.5}, {"step": "NH2* + OH* → NH3* + O*", "times": "2", "rev-vdW-DF2": [0.45, 0.45, 9.1, 10.1, 10.8], "r²SCAN+rVV10": [0.44, 0.44, 9.1, 10.1, 10.8], "optB88-vdW": [0.43, 0.43, 9.2, 10.2, 10.9], "RPBE": [0.43, 0.43, 9.2, 10.2, 10.9], "bonds_at_the_saddle": "N–H 1.35 Å, H–O 1.21 Å", "log10_prefactor": 14.0}, {"step": "H* + O* → OH*", "times": "4", "rev-vdW-DF2": [-0.07, 0.89, 3.7, 5.3, 6.4], "r²SCAN+rVV10": [-0.29, 0.73, 5.3, 6.6, 7.5], "optB88-vdW": [0.07, 1.06, 1.8, 3.7, 5.1], "RPBE": [-0.08, 0.95, 2.9, 4.7, 5.9], "bonds_at_the_saddle": "O–H 1.38 Å", "log10_prefactor": 13.0}, {"step": "OH* + N* → NH* + O*", "times": "2", "rev-vdW-DF2": [-0.21, 0.45, 8.5, 9.2, 9.6], "r²SCAN+rVV10": [-0.21, 0.41, 8.9, 9.5, 9.9], "optB88-vdW": [-0.29, 0.43, 8.7, 9.3, 9.8], "RPBE": [-0.12, 0.6, 6.8, 7.8, 8.5], "bonds_at_the_saddle": "N–H 1.43 Å, H–O 1.13 Å", "log10_prefactor": 13.1}]}]}, "competing_reactions": {"fastest_steps_of_each_reactant_and_ligand": {"Ru(Me-amd)2(CO)2*": [{"step": "Ru(Me-amd)2(CO)2* → Ru(Me-amd)2(CO)* + CO*", "values": "as above"}, {"step": "Ru(Me-amd)2(CO)2* → Ru(Me-amd)(CO)2* + Me-amd*", "rev-vdW-DF2": [-3.64, 1.0, 1.9, 3.8, 5.1], "r²SCAN+rVV10": [-3.81, 1.0, 2.0, 3.8, 5.1], "optB88-vdW": [-3.5, 0.98, 2.2, 4.0, 5.3], "RPBE": [-3.47, 0.79, 4.1, 5.6, 6.7], "bonds_at_the_saddle": "Ru–N 2.28 Å", "log10_prefactor": 12.6}, {"step": "Ru(Me-amd)2(CO)2* → Ru(Me-amd)2(CO)2(g)", "rev-vdW-DF2": [2.19, 2.19, -1.2, 2.9, 5.7], "r²SCAN+rVV10": [2.23, 2.23, -1.6, 2.5, 5.3], "optB88-vdW": [2.43, 2.43, -3.7, 0.8, 3.9], "RPBE": [0.07, 0.07, 13.0, 13.1, 13.1], "log10_prefactor": 22.1}], "Al(C2H5)3*": [{"step": "Al(C2H5)3* → Al(C2H5)2* + C2H5*", "values": "as above"}, {"step": "Al(C2H5)3* → Al(C2H5)3(g)", "rev-vdW-DF2": [1.69, 1.69, 2.0, 5.0, 7.1], "r²SCAN+rVV10": [1.89, 1.89, -0.1, 3.2, 5.6], "optB88-vdW": [1.69, 1.69, 2.0, 5.0, 7.1], "RPBE": [0.3, 0.3, 13.0, 13.1, 13.1], "log10_prefactor": 19.9}], "Me-amd*": [{"step": "Me-amd* → CH3CNCH3* + CH3N*", "values": "as above"}, {"step": "Me-amd* → CH3NC(CH3)NCH2* + H*", "rev-vdW-DF2": [0.43, 1.59, -2.8, -0.2, 1.7], "r²SCAN+rVV10": [0.69, 1.66, -3.6, -0.9, 1.1], "optB88-vdW": [0.34, 1.67, -3.7, -0.9, 1.1], "RPBE": [0.48, 1.75, -4.6, -1.6, 0.5], "bonds_at_the_saddle": "C–H 1.50 Å", "log10_prefactor": 13.8}], "CO*": [{"step": "CO* → CO(g)", "values": "as above"}, {"step": "CO* → C* + O*", "rev-vdW-DF2": [-0.47, 0.68, 4.5, 5.7, 6.5], "r²SCAN+rVV10": [-0.29, 0.87, 2.5, 4.0, 5.1], "optB88-vdW": [-0.59, 0.61, 5.3, 6.3, 7.0], "RPBE": [-0.27, 1.0, 1.1, 2.9, 4.1], "bonds_at_the_saddle": "C–O 2.13 Å", "log10_prefactor": 11.7}], "C2H5*": [{"step": "C2H5* → C2H4* + H*", "values": "as above"}, {"step": "C2H5* → CH3CH* + H*", "rev-vdW-DF2": [0.83, 1.86, -5.5, -2.3, 0.0], "r²SCAN+rVV10": [1.1, 1.93, -6.2, -2.9, -0.5], "optB88-vdW": [0.76, 1.96, -6.5, -3.2, -0.8], "RPBE": [0.85, 2.0, -6.9, -3.4, -1.0], "bonds_at_the_saddle": "C–H 1.53 Å", "log10_prefactor": 14.1}, {"step": "C2H5* → CH2* + CH3*", "rev-vdW-DF2": [0.43, 2.32, -10.3, -6.1, -3.2], "r²SCAN+rVV10": [0.6, 2.43, -11.5, -7.1, -4.0], "optB88-vdW": [0.34, 2.29, -10.0, -5.8, -2.9], "RPBE": [0.4, 2.38, -11.0, -6.7, -3.6], "bonds_at_the_saddle": "C–C 2.31 Å", "log10_prefactor": 14.3}]}, "the_precursor_alone": {"about": "One dose and purge of the precursor on the clean face at 400 °C, in rev-vdW-DF2's simulation.", "gases_given_off_less_taken_up_per_nm2": {"CH3CHNCH3(g)": 5.2, "Ru(Me-amd)2(CO)2(g)": -3.2, "CO(g)": 3.2, "NH3(g)": 1.9, "CH2NH(g)": 1.7, "C2H2(g)": 1.5, "C2H4(g)": 1.3}, "left_on_each_nm2": {"Ru(CO)*": 2.9, "N*": 2.0, "CHCN*": 0.87, "Ru(CO)2*": 0.16}, "one_of_its_routes": "Ru(Me-amd)2(CO)2(g) → Ru(CO)* + 8/5 CH3CHNCH3(g) + 2 CH2NH(g) + 1/5 C2H2(g) + 2/5 CHCN* + CO(g)", "steps": [{"step": "Ru(Me-amd)2(CO)2(g) → Ru(Me-amd)2(CO)2*", "values": "as above"}, {"step": "Ru(Me-amd)2(CO)2* → Ru(Me-amd)2(CO)* + CO*", "values": "as above"}, {"step": "Ru(Me-amd)2(CO)* → Ru(Me-amd)(CO)* + Me-amd*", "values": "as above"}, {"step": "Ru(Me-amd)(CO)* → Ru(CO)* + Me-amd*", "values": "as above"}, {"step": "Me-amd* → CH3NC(CH3)NCH2* + H*", "times": "2/5", "values": "as above"}, {"step": "CH3NC(CH3)NCH2* → CH3NC(CH3)NCH* + H*", "times": "2/5", "rev-vdW-DF2": [0.93, 1.47, -0.6, 1.9, 3.6], "r²SCAN+rVV10": [1.0, 1.57, -1.7, 1.0, 2.9], "optB88-vdW": [0.94, 1.47, -0.6, 1.9, 3.6], "RPBE": [1.12, 1.51, -1.1, 1.5, 3.3], "bonds_at_the_saddle": "C–H 1.92 Å", "log10_prefactor": 14.8}, {"step": "Me-amd* → CH3CNCH3* + CH3N*", "times": "8/5", "values": "as above"}, {"step": "CH3NC(CH3)NCH* → CH3NC(CH3)N* + CH*", "times": "2/5", "rev-vdW-DF2": [-0.21, 1.03, 3.1, 5.0, 6.3], "r²SCAN+rVV10": [-0.15, 1.1, 2.4, 4.4, 5.8], "optB88-vdW": [-0.28, 0.97, 3.8, 5.5, 6.7], "RPBE": [-0.37, 0.91, 4.4, 6.0, 7.2], "bonds_at_the_saddle": "C–N 2.25 Å", "log10_prefactor": 14.0}, {"step": "CH3NC(CH3)N* → CH3NC(CH2)N* + H*", "times": "2/5", "rev-vdW-DF2": [-0.1, 1.26, 0.1, 2.2, 3.6], "r²SCAN+rVV10": [0.01, 1.25, 0.2, 2.2, 3.7], "optB88-vdW": [-0.14, 1.34, -0.8, 1.4, 3.0], "RPBE": [0.09, 1.53, -2.8, -0.3, 1.6], "bonds_at_the_saddle": "C–H 1.55 Å", "log10_prefactor": 13.2}, {"step": "CH3NC(CH2)N* → CH2CN* + CH3N*", "times": "2/5", "rev-vdW-DF2": [0.88, 1.36, -0.1, 2.3, 4.1], "r²SCAN+rVV10": [1.0, 1.55, -2.1, 0.7, 2.6], "optB88-vdW": [0.82, 1.26, 1.0, 3.2, 4.8], "RPBE": [0.93, 1.18, 1.8, 3.9, 5.4], "bonds_at_the_saddle": "C–N 2.07 Å", "log10_prefactor": 14.3}, {"step": "CH2CN* → CHCN* + H*", "times": "2/5", "rev-vdW-DF2": [0.45, 1.5, -0.4, 2.2, 4.0], "r²SCAN+rVV10": [0.63, 1.51, -0.5, 2.1, 3.9], "optB88-vdW": [0.34, 1.52, -0.6, 2.0, 3.8], "RPBE": [0.16, 1.3, 1.8, 4.0, 5.5], "bonds_at_the_saddle": "C–H 1.53 Å", "log10_prefactor": 15.4}, {"step": "CO* → CO(g)", "values": "as above"}, {"step": "2 CH* → C2H2*", "times": "1/5", "values": "as above"}, {"step": "C2H2* → C2H2(g)", "times": "1/5", "rev-vdW-DF2": [1.75, 1.75, -1.6, 1.5, 3.7], "r²SCAN+rVV10": [1.64, 1.64, -0.4, 2.5, 4.6], "optB88-vdW": [1.84, 1.84, -2.5, 0.8, 3.1], "RPBE": [1.39, 1.39, 2.2, 4.7, 6.4], "log10_prefactor": 17.0}, {"step": "CH3CNCH3* + H* → CH3CHNCH3*", "times": "8/5", "values": "as above"}, {"step": "CH3CHNCH3* → CH3CHNCH3(g)", "times": "8/5", "values": "as above"}, {"step": "CH3N* + H* → CH3NH*", "times": "2", "rev-vdW-DF2": [-0.61, 0.78, 5.7, 7.2, 8.2], "r²SCAN+rVV10": [-0.77, 0.7, 6.6, 7.9, 8.8], "optB88-vdW": [-0.54, 0.9, 4.5, 6.1, 7.3], "RPBE": [-0.75, 0.71, 6.5, 7.8, 8.7], "bonds_at_the_saddle": "N–H 1.50 Å", "log10_prefactor": 14.1}, {"step": "CH3NH* → CH2NH* + H*", "times": "2", "rev-vdW-DF2": [0.62, 0.3, 2.6, 4.1], "r²SCAN+rVV10": [0.87, 1.46, -1.0, 1.4, 3.2], "optB88-vdW": [0.53, 1.32, 0.5, 2.7, 4.2], "RPBE": [0.66, 1.35, 0.2, 2.4, 4.0], "bonds_at_the_saddle": "C–H 1.92 Å", "log10_prefactor": 14.3}, {"step": "CH2NH* → CH2NH(g)", "times": "2", "rev-vdW-DF2": [1.74, 1.74, -0.4, 2.7, 4.9], "r²SCAN+rVV10": [1.69, 1.69, 0.2, 3.2, 5.3], "optB88-vdW": [1.82, 1.82, -1.2, 2.1, 4.4], "RPBE": [1.18, 1.18, 5.6, 7.7, 9.1], "log10_prefactor": 18.1}]}, "by_thermodynamics": {"about": "Each reactant's most favourable overall reaction by itself or with the film, whatever its rate, among the calculated solids and this network's gases, by rev-vdW-DF2's free energy at 300 °C.", "Ru(Me-amd)2(CO)2": {"reaction": "16/3 RuAl(s) + Ru(Me-amd)2(CO)2(g) → 2/3 Al2O3(s) + 4 AlN(s) + 19/3 Ru(s) + 11/2 C(s) + 9/2 CH4(g)", "electronic energy, and free energy at 200, 300 and 400 °C with each gas at 1 bar, in eV": {"rev-vdW-DF2": [-15.93, -17.2, -17.38, -17.55], "r²SCAN+rVV10": [-16.79, -18.06, -18.25, -18.41], "optB88-vdW": [-17.0, -18.27, -18.45, -18.62], "RPBE": [-12.39, -13.67, -13.85, -14.01]}, "agreement": "The functionals agree on the sign at 300 °C, where they differ by up to 4.60 eV, or 27% of its mean size."}, "Al(C2H5)3": {"reaction": "2 RuAl(s) + Al(C2H5)3(g) → Ru2Al3(s) + 9/4 C(s) + 15/4 CH4(g)", "electronic energy, and free energy at 200, 300 and 400 °C with each gas at 1 bar, in eV": {"rev-vdW-DF2": [-3.03, -4.48, -4.75, -5.01], "r²SCAN+rVV10": [-3.25, -4.7, -4.97, -5.23], "optB88-vdW": [-2.88, -4.33, -4.6, -4.86], "RPBE": [-2.92, -4.37, -4.64, -4.9]}, "agreement": "The functionals agree on the sign at 300 °C, where they differ by up to 0.37 eV, or 8% of its mean size."}}, "decomposition_in_the_gas": {"method": "Single points in Gaussian bases in our DFT code, on PBE0-D3(BJ) structures, for the single steps that a search with the learned potential OrbMol-v2 found likeliest. Saddles have transition-state theory's rates, and bonds that break without one a ceiling, from rejoining at every collision. The rates are for 10 Pa of the vapour in 100 Pa of N2, and are forward ones alone, so less is lost where the products rejoin. Surfaces, chains and routes of several steps aren't counted, and can be far faster. Against 5 measured rates of silanes' and aluminium alkyls' eliminations at high pressure, the rates were off by a mean factor of 18.1 in ωB97M-V, 19.8 in PBE0-D3(BJ) and 86.0 in r²SCAN-D4. As free-energy barriers, in ωB97M-V, 8 differences between them of over 0.2 eV (0.68 on average) were 29% off, and 100% had the right sign. So ωB97M-V missed our pass mark (tenfold, with differences under 50% off and 85% right in sign). No transition metal's rate was checked, nor the slowing at low pressure. These rates aren't in the simulation.", "Ru(Me-amd)2(CO)2": {"fastest_at_400_°C": "Ru(Me-amd)2(CO)2 → Ru(Me-amd)2(CO) + CO", "log10 of a ceiling on the calculated channels' forward rate per second at 200, 300 and 400 °C": {"ωB97M-V": [0.5, 3.6, 5.7], "PBE0-D3(BJ)": [-1.7, 1.6, 4.0], "r²SCAN-D4": [-1.7, 2.1, 3.8], "ωB97M(2)": [-1.5, 2.0, 4.4], "CCSD(T)": [-0.5, 2.7, 5.0]}}, "Al(C2H5)3": {"fastest_at_400_°C": "Al(C2H5)3 → AlH(C2H5)2 + C2H4", "log10 of the calculated channels' forward rate per second at 200, 300 and 400 °C": {"ωB97M-V": [-1.5, 1.0, 2.8], "PBE0-D3(BJ)": [-0.8, 1.6, 3.3], "r²SCAN-D4": [0.5, 2.6, 4.2], "ωB97M(2)": [-2.0, 0.6, 2.4], "CCSD(T)": [-1.8, 0.8, 2.6]}}}}, "simulated_growth": {"about": "Simulated every 25 °C. Growth is the metal's atoms a nm² in the last cycle, and counts from 0.15. It's unlimited, as in chemical vapour deposition, if it's over 30 or if a dose of the precursor by itself still deposits over a quarter as much after 200 to 1,900 s of it, on the shared steps, which lack any traps or routes that this cycle's add. That deposit may then still be changing, by tenfold or more. What one reactant deposits otherwise is named at about that share, and etching is a net loss of the metal. Such rates assume an endless supply of gas. Self-limited growth needn't be saturated, since the cycle may clear the residues that stop a reactant by itself. A window is where growth is self-limited, the metal's share of the deposit is within 9 at.% of the film's, the precursor doesn't go on depositing with its residues, and no foreign solid is named. One is named only if it's favoured at the end of every dose (in unlimited growth, of the precursor's), among the elements and the incomplete set of compounds, nearly all binary, that were calculated. The face also has to hold over one atom a nm² of each of its foreign elements, even if only in whole ligands, so a solid may be favoured within a window too. Of several, the one that gains most for each of its atoms is named, though another may be more stable. All four functionals put every checked deposition from a halide, a carbonyl or RuO4 too far uphill, by about half of its enthalpy's mean size, so a lack of growth, or etching, may be false even where they agree.", "doubt": "Its outcome depends on steps whose tops weren't found. Any metal from the precursor by itself grows at this compound face's rates, though it would soon cover the face, so such growth may be false. As the precursor lands, a ligand already lets go of much of its hold on the metal, so its binding includes that, and its first barriers aren't those of the whole molecule. Whether a search finds such a form is partly chance, and can make similar precursors' binding differ by over 2 eV. The precursor's carbon has no sink in the model's main runs, so any that stays shuts the face, and limits the growth by assumption. A lack of deposition by the precursor alone, or a window's upper end, is therefore no sign that it's stable. In the other limit, if its carbon can also become graphite with no barrier, which may be too easy, the precursor alone first goes on depositing at 400 °C in rev-vdW-DF2. Only bare C atoms and chains become graphite, so any other fragments can jam the face, and delay that by over 100 K.", "rev-vdW-DF2": {"outcomes": {"50 to 75 °C": "no growth of RuAl, with solid C favoured", "100 °C": "no growth of RuAl, with solid Al2O3 favoured", "125 to 150 °C": "no growth of RuAl, with solid Al2O3 favoured; the co-reactant by itself, from the clean face, goes on depositing its own metal", "175 °C": "the cycles deposit an excess of the co-reactant's metal, with solid Al2O3 favoured; the co-reactant by itself, from the clean face, goes on depositing its own metal", "200 °C": "no growth of RuAl, with solid Al2O3 favoured; the co-reactant by itself, from the clean face, goes on depositing its own metal", "225 to 350 °C": "the cycles deposit an excess of the co-reactant's metal, with solid Al2O3 favoured; the co-reactant by itself, from the clean face, goes on depositing its own metal", "375 to 400 °C": "unlimited growth, off the film's composition, with solid C favoured; the co-reactant by itself, from the clean face, goes on depositing its own metal", "425 to 550 °C": "unlimited growth, off the film's composition, with solid AlN favoured; the co-reactant by itself, from the clean face, goes on depositing its own metal", "575 to 650 °C": "unlimited growth, off the film's composition, with solid C favoured; the co-reactant by itself, from the clean face, goes on depositing its own metal"}, "°C": [100, 150, 200, 250, 300, 350, 400], "Ru in a cycle": [0, 0, 0, 0, 0, 0.048, 0.55], "Al in a cycle": [0.025, 0.36, 0.58, 9.2, 60, 1800, 75000], "Ru from the precursor alone, with no sink for its carbon": [0, 0, 0, 0, 0, 0.011, 0.17], "Ru from the precursor alone, if its residues can form solids, and its carbon graphite, with no barrier": [0, 0, 0, 0, 0, 0.012, 0.17], "atoms from Al(C2H5)3 alone, in one dose after a long exposure of the clean face": [0.11, 6.7, 140, 2000, 17000, 110000, 520000], "still_changing_in_the_last_cycle": "175 to 200 and 250 °C", "C left in broken ligands by its first dose": [0, 0.0072, 0.11, 1.6, 3.5, 2.2, 1.8], "at_200_°C_where_the_cycles_give_no_growth": {"left_on_each_nm2": {"Al*": 7.5, "Ru(CO)*": 4.3, "O*": 1.8, "H*": 1.0}, "most_limiting_step": "The face is still slowly filling with C, of which the doses remove less than they bring."}}, "r²SCAN+rVV10": {"outcomes": {"50 to 125 °C": "no growth of RuAl, with solid C favoured", "150 to 250 °C": "no growth of RuAl, with solid Al2O3 favoured; the co-reactant by itself, from the clean face, goes on depositing its own metal", "275 to 375 °C": "the cycles deposit an excess of the co-reactant's metal, with solid Al2O3 favoured; the co-reactant by itself, from the clean face, goes on depositing its own metal", "400 to 450 °C": "unlimited growth, off the film's composition, with solid C favoured; the co-reactant by itself, from the clean face, goes on depositing its own metal", "475 to 525 °C": "unlimited growth, off the film's composition, with solid AlN favoured; the co-reactant by itself, from the clean face, goes on depositing its own metal", "550 °C": "unlimited growth, off the film's composition, with solid AlN favoured; a dose converts or removes nearly all of the main solid within reach, so the amounts may depend on that assumed depth; the co-reactant by itself, from the clean face, goes on depositing its own metal", "575 °C": "unlimited growth, off the film's composition, with solid AlN favoured; the co-reactant by itself, from the clean face, goes on depositing its own metal", "600 to 650 °C": "unlimited growth, off the film's composition, with solid C favoured; the co-reactant by itself, from the clean face, goes on depositing its own metal"}, "°C": [100, 150, 200, 250, 300, 350, 400], "Ru in a cycle": [0, 0, 0, 0, 0, 0.011, 0.15], "Al in a cycle": [0, 0.021, 0.019, 0.33, 4.5, 120, 3900], "Ru from the precursor alone, with no sink for its carbon": [0, 0, 0, 0, 0, 0, 0.039], "Ru from the precursor alone, if its residues can form solids, and its carbon graphite, with no barrier": [0, 0, 0, 0, 0, 0, 0.045], "atoms from Al(C2H5)3 alone, in one dose after a long exposure of the clean face": [0, 0.42, 12, 190, 2000, 15000, 86000], "still_changing_in_the_last_cycle": "150 and 325 °C", "C left in broken ligands by its first dose": [0, 0, 0.011, 0.24, 2.1, 3.9, 3.2], "at_250_°C_where_the_cycles_give_no_growth": {"left_on_each_nm2": {"Al*": 5.5, "Ru(CO)*": 5.0, "O*": 0.37, "H*": 0.32}, "most_limiting_step": "Ru(CO)* → Ru* + CO*, in the dose and purge of Al(C2H5)3. Its barrier on the bare face is 1.99 eV. Made ten times faster both ways, it raises the growth a few cycles later from 1.1e-05 to 0.00011, the most of 28 tried that pile up no residue. Over the last 20 of 200 more cycles the mean growth is 0.00011 with that haste, and 1.1e-05 without. It makes a bare adatom, which real growth may not need."}}, "optB88-vdW": {"outcomes": {"50 to 75 °C": "no growth of RuAl, with solid C favoured", "100 °C": "no growth of RuAl, with solid Al2O3 favoured", "125 to 150 °C": "no growth of RuAl, with solid Al2O3 favoured; the co-reactant by itself, from the clean face, goes on depositing its own metal", "175 to 375 °C": "the cycles deposit an excess of the co-reactant's metal, with solid Al2O3 favoured; the co-reactant by itself, from the clean face, goes on depositing its own metal", "400 °C": "unlimited growth, off the film's composition, with solid C favoured; the co-reactant by itself, from the clean face, goes on depositing its own metal", "425 to 550 °C": "unlimited growth, off the film's composition, with solid AlN favoured; the co-reactant by itself, from the clean face, goes on depositing its own metal", "575 to 650 °C": "unlimited growth, off the film's composition, with solid C favoured; the co-reactant by itself, from the clean face, goes on depositing its own metal"}, "°C": [100, 150, 200, 250, 300, 350, 400], "Ru in a cycle": [0, 0, 0, 0, 0, 0.038, 0.46], "Al in a cycle": [0.0097, 0.052, 5.3, 4.7, 46, 1500, 56000], "Ru from the precursor alone, with no sink for its carbon": [0, 0, 0, 0, 0, 0.0088, 0.13], "Ru from the precursor alone, if its residues can form solids, and its carbon graphite, with no barrier": [0, 0, 0, 0, 0, 0.0097, 0.13], "atoms from Al(C2H5)3 alone, in one dose after a long exposure of the clean face": [0.043, 2.9, 68, 1000, 9800, 66000, 350000], "still_changing_in_the_last_cycle": "125 to 225 °C", "C left in broken ligands by its first dose": [0.014, 0.027, 0.099, 0.97, 2.7, 1.1, 0.54], "at_150_°C_where_the_cycles_give_no_growth": {"left_on_each_nm2": {"H*": 8.0, "Al*": 5.5, "Ru(CO)*": 2.6, "O*": 1.7}}}, "RPBE": {"outcomes": {"50 to 650 °C": "no growth of RuAl"}, "°C": [100, 150, 200, 250, 300, 350, 400], "Ru in a cycle": [0, 0, 0, 0, 0, 0, 0], "Al in a cycle": [0, 0, 0, 0, 0, 0, 0.0092], "Ru from the precursor alone, with no sink for its carbon": [0, 0, 0, 0, 0, 0, 0], "Ru from the precursor alone, if its residues can form solids, and its carbon graphite, with no barrier": [0, 0, 0, 0, 0, 0, 0], "still_changing_in_the_last_cycle": "625 to 650 °C", "C left in broken ligands by its first dose": [0, 0, 0, 0, 0, 0, 0], "at_400_°C_where_the_cycles_give_no_growth": {"left_on_each_nm2": {}, "most_limiting_step": "None was confirmed. Making Al(C2H5)3* → Al(C2H5)2* + C2H5* ten times faster both ways raises the growth a few cycles later from 7.4e-08 to 2.8e-07, the most of 16 tried that pile up no residue, but that gain fades. Over the last 20 of 200 more cycles the mean growth is 6e-10 with that haste, and 2.9e-08 without. No other step was followed so long."}}, "rev-vdW-DF2, if every adsorbate crowds every other": {"50 to 75 °C": "no growth of RuAl, with solid C favoured", "100 °C": "no growth of RuAl, with solid Al2O3 favoured", "125 to 175 °C": "no growth of RuAl, with solid Al2O3 favoured; the co-reactant by itself, from the clean face, goes on depositing its own metal", "200 to 375 °C": "the cycles deposit an excess of the co-reactant's metal, with solid Al2O3 favoured; the co-reactant by itself, from the clean face, goes on depositing its own metal", "400 to 425 °C": "unlimited growth, off the film's composition, with solid C favoured; the co-reactant by itself, from the clean face, goes on depositing its own metal", "450 to 500 °C": "unlimited growth, off the film's composition, with solid AlN favoured; the co-reactant by itself, from the clean face, goes on depositing its own metal", "525 to 625 °C": "unlimited growth, off the film's composition, with solid C favoured; the co-reactant by itself, from the clean face, goes on depositing its own metal", "650 °C": "unlimited growth, off the film's composition; the co-reactant by itself, from the clean face, goes on depositing its own metal"}}, "one_simulated_cycle": {"about": "Cycle 100 of rev-vdW-DF2's simulation at 375 °C, on each nm². Only the largest amounts are given.", "doses": [{"dose": "Ru(Me-amd)2(CO)2", "gases_given_off_less_taken_up": {"CH3CHNCH3(g)": 0.31, "CO(g)": 0.22, "Ru(Me-amd)2(CO)2(g)": -0.17, "CH2NH(g)": 0.11, "C2H2(g)": 0.1, "NH3(g)": 0.058, "HCN(g)": 0.048}, "left_after_its_purge": {"Al*": 8.4, "Ru(CO)*": 4.4, "Ru(CO)2*": 0.47, "N*": 0.14}, "change_in_solids": {"Al(s)": -0.23, "RuAl6(s)": 0.037}}, {"dose": "Al(C2H5)3", "gases_given_off_less_taken_up": {"C2H4(g)": 37000, "H2(g)": 18000, "Al(C2H5)3(g)": -12000, "C2H6(g)": 260, "NH3(g)": 0.14, "CO(g)": 0.12, "CH2CNH(g)": 0.018}, "left_after_its_purge": {"Al*": 8.5, "Ru(CO)*": 4.3, "Ru(CO)2*": 0.46}, "change_in_solids": {"Al(s)": 12000, "RuAl6(s)": 0.063}}]}, "simulated_window_up_to_400_°C": {"rev-vdW-DF2": "none", "r²SCAN+rVV10": "none", "optB88-vdW": "none", "RPBE": "none", "agreement": "No functional has one.", "rev-vdW-DF2, if every adsorbate crowds every other": "none", "rev-vdW-DF2, if the steps whose tops weren't found have no barrier": "none"}}